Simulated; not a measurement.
{"formula": "SrNbAsO6", "space_group": "P312", "property": "band gap", "method": {"name": "HSE06, without phonons or spin–orbit coupling, but for the values that name the coupling", "program": "dft"}, "structure": {"cell": {"a": 5.134, "c": 5.333}, "sites": [["Sr", "1a", 0, 0, 0], ["Nb", "1d", "1/3", "2/3", 0.5], ["As", "1f", "2/3", "1/3", 0.5], ["O", "6l", 0.3944, 0.0215, 0.3022]], "relaxed_in": "r²SCAN", "starting_structure": "a calculated one from the Alexandria database"}, "values": {"band_gap_eV": 4.01, "gap_type": "indirect, but nearly direct", "valence_top_at": "M", "conduction_bottom_at": "Γ", "least_direct_gap_eV": 4.04, "least_direct_gap_at": "Γ", "band_gap_with_spin_orbit_eV": 4.01}, "ground_state": {"method": "r²SCAN", "program": "dft", "energy_above_hull_meV_per_atom": 71, "band_gap_eV": 2.9, "magnetic_order": "none"}, "notes_on_the_results": {"notes": ["Spin–orbit coupling doesn't change the gap in r²SCAN on this structure, and so is taken not to change HSE06's."], "on_the_method": {"known_error": "In our tests on 35 oxides of early transition metals to which it gave over 4 eV, HSE06's gap was always wider than the measured one, mostly an edge of absorption, by 1.0 eV on average."}}, "run_times": {"this_property": ["HSE06 single point with band energies (9 atoms, 81 k-points, bands at 4 k-points): 15 s on 16 vCPUs (AMD EPYC).", "r²SCAN+SOC single point with band energies (9 atoms, 81 k-points, with a search for the band edges over many further k-points): 13 s on 16 vCPUs (AMD EPYC).", "Together these used 7.5 vCPU-minutes.", "Of these, the runs added for a study of the band edges with spin–orbit coupling (methods run: r²SCAN+SOC) used 3.5 vCPU-minutes.", "A calculation may also rest on runs that weren't added for it."]}}